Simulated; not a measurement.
{"material": "I4₁/amd Sn(100) on Fm-3m NiSi₂(111)", "family": "joints between two conductors", "design": {"substrate": "NiSi2", "film": "Sn", "fit": 1}, "method": "One abrupt interface between two stoichiometric slabs in vacuum, at 0 K, with the film strained to the substrate. Indices are on the axes of each space group's standard setting. Each crystal was relaxed beforehand in r²SCAN+rVV10 in VASP. The learned potential PET-MAD ranked its faces and endings, and with D3 chose the arrangement, and but for magnetic metals and some other magnets set the film's thinning and inner displacements and each slab's far face, which DFT holds as they are. r²SCAN+rVV10 in our DFT code (PAW, 480 eV, dipole correction) relaxed up to 6 Å on each side of the interface, and the same atoms of each slab alone, for up to three pairs of endings. The values are those of the pair with the highest work of separation less the cost of its two cuts, which is the potential's less what the bare slabs gain in DFT.", "check_against_measurements": {"summary": "The works were compared with published values for 30 pairs. The 6 pairs of solid elements, whose values rest on estimated surface energies, were 0.27 J/m² off (root mean square), but the 24 of a metal on a carbide, nitride or boride, mostly measured as liquid drops and then raised by 28% (the median by which the solid metals' calculated surface energies exceed their liquids' measured surface tensions), were 1.3 J/m² too high on average, and their differences hardly beat predicting none (1.15 against 1.26 J/m²). The work functions of 41 faces, nearly all of elements, were 0.31 eV off, and 0.11 eV too low on average. Works between other compounds, and the distance, are unchecked. About a fifth of the library was added after this comparison: most of its magnets, ordered alloys and semimetals, every crystal of over 24 atoms, and those with Pr, Nd or a noble gas.", "properties": {"work of separation": {"bar": "missed, with an error in a change of 1.18 J/m², against a bar of 0.45 and 1.44 for predicting no change", "least_change_taken_as_resolved": "1.45 J/m²"}, "contact potential": {"bar": "missed, with an error in a change of 0.41 eV, against a bar of 0.30 and 0.82 for predicting no change", "least_change_taken_as_resolved": "0.45 eV"}}}, "warnings": ["Nothing tests how far the two crystals would react in time, or whether this interface could be grown. Other faces, endings or oxygen contents can give very different values."], "substrate": {"formula": "NiSi2", "space_group": "Fm-3m", "lattice_lengths_A": [5.375, 5.375, 5.375], "face": "(111)", "cells_in_the_ending": 1, "outer_planes_before_relaxing": "Si, Ni at 0.8 Å, Si at 1.6 Å", "on_the_relaxed_bare_face": "each element's outermost atom lies at a depth of 0.0 Å for Si and 0.7 Å for Ni", "bare_work_function_eV": 4.65}, "film": {"formula": "Sn", "space_group": "I4_1/amd", "lattice_lengths_A": [5.836, 5.836, 3.185], "face": "(100)", "cells_in_the_ending": 1, "outer_planes_before_relaxing": "Sn₂, Sn₂ at 2.9 Å", "note": "The lattice lengths are the unstrained crystal's, and the bare levels the strained film's.", "bare_work_function_eV": 4.18}, "fit": "2 cells of Sn(100) on 3 of NiSi₂(111), with [01-1] along [1-21], in 37.5 Å² and 52 atoms; the film is strained by +3.3% and −2.3% in the plane and +0.4% along its normal", "values": {"work_of_separation_J_per_m2": 1.37, "shortest_distance_across_A": 2.72, "contact_potential_eV": -0.46}, "standard_errors": {}, "definitions": {"work_of_separation_J_per_m2": "The energy to part the interface into two relaxed slabs, with the film still strained.", "shortest_distance_across_A": "The shortest distance between an atom of the substrate and one of the film.", "contact_potential_eV": "The film's work function less the substrate's, on the bare faces that join."}, "search": ["the learned potential PET-MAD, with D3's dispersion, relaxed 32 placings, and has a work of separation of 1.50 J/m² for this one", "NiSi₂ ends, before relaxing and in one cell of its face, in Si, Ni at 0.8 Å, Si at 1.6 Å", "Sn ends, before relaxing and in one cell of its face, in Sn₂, Sn₂ at 2.9 Å"], "other_endings": [], "bonding": "shortest distance across 2.72 Å (Sn–Ni, the film's atom first); contacts within 1.17 times their covalent radii and 0.7 Å of both atoms' shortest: Sn–Ni 2.7 per nm² at 2.72 Å, Sn–Si 8.0 per nm² at 2.76–2.77 Å", "structure": {"cell_A": [[0.0, 6.582, 0.0], [-5.701, -3.291, 0.0], [0.0, 0.0, 35.84]], "symbols": "Si Ni Si Si Ni Si Si Ni Si Si Ni Si Si Ni Si Si Ni Si Si Ni Si Si Ni Si Si Ni Si Si Ni Si Si Ni Si Si Ni Si Sn Sn Sn Sn Sn Sn Sn Sn Sn Sn Sn Sn Sn Sn Sn Sn", "substrate_atoms": 36, "positions_from_the_learned_potential_A": [[-3.8, 2.2, 6.88], [-3.8, 0.0, 7.64], [-1.9, 1.1, 8.36], [-3.8, 0.0, 9.93], [-1.9, 1.1, 10.73], [-3.8, 2.2, 11.48], [-1.91, 1.1, 13.04], [-3.82, 2.2, 13.79], [-3.8, -0.0, 14.52], [-3.81, 2.2, 16.15], [-3.8, -0.0, 16.75], [-1.96, 1.14, 17.65], [-0.0, 2.2, 6.88], [-0.0, 0.0, 7.64], [-3.8, -2.19, 8.36], [-0.0, 0.0, 9.93], [-3.8, -2.19, 10.73], [-0.0, 2.2, 11.48], [-3.79, -2.19, 13.03], [-5.7, -1.12, 13.79], [-5.7, 3.29, 14.62], [-5.69, -1.11, 16.15], [-5.7, 3.29, 16.98], [-3.73, 4.43, 17.65], [-1.9, -1.09, 6.88], [-1.9, 3.3, 7.64], [-0.0, 4.39, 8.36], [-1.9, 3.29, 9.93], [-0.0, 4.39, 10.73], [-1.9, -1.1, 11.48], [-5.7, 1.09, 13.04], [-1.88, 5.49, 13.79], [-1.9, 3.29, 14.52], [-1.88, 5.49, 16.16], [-1.9, 3.29, 16.75], [-5.69, 1.02, 17.65], [-0.26, -0.14, 28.96], [-0.02, 3.29, 28.96], [-0.35, 3.1, 26.0], [-5.64, -3.24, 26.0], [-0.32, -0.16, 23.09], [-5.61, 0.17, 23.06], [-0.38, 3.16, 20.1], [-5.65, 3.31, 19.67], [-3.11, -1.78, 28.96], [-2.87, 1.65, 28.96], [-3.2, 1.45, 26.0], [-2.79, -1.59, 26.0], [-3.36, -1.93, 23.07], [-2.69, 1.65, 23.06], [-3.14, 1.39, 20.09], [-2.81, -1.62, 20.17]], "relaxed_positions_A": [[-3.8, 2.2, 6.88], [-3.8, 0.0, 7.64], [-1.9, 1.1, 8.36], [-3.8, 0.0, 9.93], [-1.9, 1.1, 10.73], [-3.8, 2.2, 11.48], [-1.9, 1.1, 13.04], [-3.82, 2.21, 13.8], [-3.8, 0.0, 14.56], [-3.81, 2.21, 16.18], [-3.8, -0.0, 16.79], [-1.97, 1.14, 17.68], [-0.0, 2.2, 6.88], [-0.0, 0.0, 7.64], [-3.8, -2.19, 8.36], [-0.0, 0.0, 9.93], [-3.8, -2.19, 10.73], [-0.0, 2.2, 11.48], [-3.79, -2.19, 13.04], [-5.7, -1.12, 13.8], [-5.7, 3.29, 14.67], [-5.7, -1.11, 16.17], [-5.7, 3.29, 17.02], [-3.72, 4.43, 17.69], [-1.9, -1.09, 6.88], [-1.9, 3.3, 7.64], [-0.0, 4.39, 8.36], [-1.9, 3.29, 9.93], [-0.0, 4.39, 10.73], [-1.9, -1.1, 11.48], [-5.7, 1.09, 13.04], [-1.88, 5.5, 13.81], [-1.9, 3.29, 14.56], [-1.88, 5.5, 16.18], [-1.9, 3.29, 16.8], [-5.69, 1.02, 17.66], [-0.25, -0.16, 28.98], [-0.01, 3.27, 28.98], [-0.34, 3.08, 26.03], [-5.63, -3.26, 26.03], [-0.28, -0.22, 23.13], [-5.58, 0.17, 23.05], [-0.37, 3.16, 20.14], [-5.59, 3.36, 19.74], [-3.1, -1.81, 28.98], [-2.86, 1.62, 28.98], [-3.19, 1.43, 26.03], [-2.78, -1.62, 26.03], [-3.45, -1.95, 23.08], [-2.53, 1.73, 23.06], [-3.17, 1.37, 20.16], [-2.77, -1.62, 20.24]], "largest_force_eV_per_A": 0.025}, "run_times": ["structure search with the learned potential PET-MAD and D3 (52 atoms): 98 s on 16 vCPUs (AMD EPYC).", "r²SCAN+rVV10 relaxation of a slab in our DFT code, 3 runs (16 to 52 atoms): 108 to 160 s each on 16 vCPUs (AMD EPYC).", "r²SCAN+rVV10 single point of a slab in our DFT code, 3 runs (16 to 52 atoms): 22 to 90 s each on 16 vCPUs (Intel Xeon)."]}